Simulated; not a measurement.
{"material": "amorphous SiO₂/largely crystalline HfO₂ with an oxide layer of 75% Sr and 25% Ca", "family": "dipole layers between amorphous silica and largely crystalline hafnia", "design": {"dopant": "Sr", "codopant": "Ca", "share": 25}, "added_cations_1e14_per_cm2": {"Ca": 1.81, "Sr": 5.44}, "method": "Learned potentials made this structure. NEP89 quenched the two films, and PET-MAD relaxed them, and then, with every mass set to 25 u, melted the middle of the stack at 5000 K, held it at 3200 K for 4.5 ps, cooled it to 1400 K in 9 ps and then to 100 K, and relaxed it. r²SCAN at 500 eV (PAW, Γ point, dipole correction) then relaxed it for up to 12 steps, towards 0.12 eV/Å. Atoms tagged 0 stayed where the potentials put them, and those tagged 2 moved as one body. The undoped stacks' and crystalline oxides' values were calculated beforehand in the DFT code, with the same PAW files. A threshold shift is the vacuum step of a blank, which is the same stack with a layer of HfO₂, less this stack's.", "check_against_measurements": "This method missed its check: for six elements, differences between mean shifts were 0.32 V off, where 0.25 was allowed and predicting no change gives 0.44. That supports a large change's direction, and not its size. The other quantities are unchecked. No measured shift was compared for Ca. Measured with Sr alone, in other stacks: the most negative of five caps of unknown dose (Kirsch et al., Applied Physics Letters, 2008), whose shifts were 0.25 to 0.6 V in size (Sivasubramani et al., VLSI Symposium 2007).", "limits": "There is no silicon channel, gate metal or fixed charge, and the layer was put at the interface by hand. The potentials have no explicit long-range electrostatics. PET-MAD's energies favour large dipoles more than r²SCAN's do, so it probably exaggerates differences between layers. The slab's free faces can set its gap. The melt's height is fixed by an assumed volume for each oxide, which the added thickness mostly repeats.", "note": "This is one small glass. Its step scatters from glass to glass by 0.6 to 1.2 V, depending on the layer, so only the mean of many is a prediction. A state's shares are as the DFT code divides it among the atoms, and another division would give other shares.", "zero_of_the_shifts": "The blank only adds HfO₂ to HfO₂, which should shift nothing, yet its vacuum step lies 0.26 ± 0.05 V from that of the stack with no layer, for an unknown cause. So the zero of these shifts is unsure by about that much, and those from the blank were mostly more negative than the measured ones.", "threshold_shift_of_all_cells_V": {"mean": -1.085, "standard_error": 0.088, "cells": 127, "mean_from_the_stack_with_no_layer": -0.816}, "r2SCAN": {"vacuum_step_hafnia_less_silica_eV": -0.751, "slab_gap_eV": 4.417, "highest_filled_state_shares": {"O": 0.93, "Si": 0.01, "Hf": 0.04, "Ca": 0.0, "Sr": 0.02}, "lowest_empty_state_shares": {"O": 0.39, "Si": 0.0, "Hf": 0.6, "Ca": 0.0, "Sr": 0.0}, "threshold_shift_V": -0.165, "largest_force_left_eV_per_angstrom": 0.083, "dopants": {"Ca": {"effective_coordination_number": 5.53, "oxygen_bond_angstrom": 2.385, "share_of_its_oxygens_on_Si": 0.6, "share_of_its_oxygens_on_Hf": 0.4}, "Sr": {"effective_coordination_number": 5.93, "oxygen_bond_angstrom": 2.549, "share_of_its_oxygens_on_Si": 0.5, "share_of_its_oxygens_on_Hf": 0.57}}, "Si_O_Si_bridges": 43, "oxygens_on_one_Si": 10, "O_O_bonds": 0}, "structure_from_the_learned_potentials": {"cell_angstrom": [10.5, 10.5, 29.0], "elements": "O O O O O O O O O O Si O O Si O Si O Si Si Si O O Si O Si Si O O O O O O O O O Si Si Si Si O O O O Si Si Si Si O O O O O O Si O Si Si Si O Si Si O O O Si O O O O O O O O O Hf O O Hf O O O O Hf Hf O Hf Hf O O O O O O O Hf Hf Hf O O O Hf O O O O Hf O O O O O Hf Hf O O O O Hf O O O Hf Hf O O Hf Hf O O O Hf O Hf O O Hf Hf O Hf O Hf O O O Ca O Sr Sr Ca O O O Sr O Sr O O Sr Sr O", "tags": "1111110101100110011011001100011111101000000011001010110101000101010000002122121222221111211211111221122111122212122222112121221122222111112122111111111111111111", "positions_angstrom": [[6.291, 2.22, 16.358], [4.362, 10.328, 18.163], [9.453, 9.687, 10.954], [1.173, 0.511, 10.225], [1.555, 4.605, 12.537], [0.805, 7.817, 11.297], [4.453, 9.65, 6.871], [9.762, 4.959, 11.266], [8.537, 1.467, 6.422], [8.655, 7.157, 10.739], [4.764, 6.177, 11.902], [7.376, 3.233, 5.11], [0.946, 4.693, 7.111], [3.5, 1.802, 12.502], [5.956, 0.132, 10.744], [6.876, 3.673, 9.033], [5.668, 2.308, 6.634], [5.45, 0.414, 12.255], [1.437, 2.123, 10.421], [7.638, 4.477, 6.15], [7.502, 4.766, 10.053], [6.974, 2.126, 9.512], [7.037, 1.801, 5.895], [3.736, 7.984, 8.93], [2.266, 5.56, 13.599], [10.322, 10.243, 9.684], [4.227, 7.091, 6.523], [0.634, 2.072, 6.703], [2.06, 8.692, 7.005], [9.818, 3.918, 13.729], [3.42, 6.479, 12.83], [4.217, 5.577, 10.457], [3.804, 0.162, 12.237], [0.289, 2.621, 11.452], [1.291, 6.757, 14.093], [10.15, 5.696, 7.135], [9.782, 8.125, 11.495], [1.544, 3.213, 7.441], [5.978, 0.838, 9.282], [6.539, 0.26, 5.518], [0.088, 8.867, 8.837], [5.784, 6.479, 8.5], [7.687, 3.846, 7.648], [4.573, 2.698, 7.76], [5.729, 9.274, 14.802], [4.736, 6.927, 9.654], [0.469, 8.68, 7.255], [9.09, 5.178, 6.01], [5.194, 7.603, 11.108], [5.279, 3.87, 8.675], [5.174, 2.029, 12.615], [10.352, 9.984, 6.479], [2.878, 2.346, 11.123], [0.045, 3.995, 12.312], [9.738, 0.863, 8.61], [0.031, 7.72, 14.474], [5.798, 6.813, 6.893], [8.881, 5.666, 10.121], [4.536, 1.378, 8.716], [9.944, 0.983, 7.009], [3.575, 8.362, 7.341], [6.624, 7.914, 14.954], [6.461, 5.6, 6.064], [5.79, 5.58, 12.923], [6.073, 9.755, 6.734], [6.223, 10.138, 13.428], [9.519, 5.755, 8.628], [6.605, 8.215, 6.582], [3.15, 3.108, 7.1], [6.627, 10.364, 8.15], [1.504, 2.949, 9.028], [10.481, 7.232, 6.738], [4.56, 1.465, 22.073], [1.022, 0.1, 18.209], [1.057, 8.186, 23.463], [1.055, 9.44, 21.88], [6.32, 0.123, 20.116], [6.306, 5.601, 22.362], [4.821, 2.29, 18.773], [1.06, 6.714, 22.075], [6.306, 4.226, 23.833], [8.053, 9.442, 21.88], [9.807, 5.603, 22.363], [4.559, 2.934, 23.464], [2.943, 8.066, 19.728], [1.059, 4.008, 19.719], [9.856, 1.433, 18.502], [8.326, 7.928, 18.002], [8.056, 6.717, 22.073], [2.992, 4.842, 14.838], [1.053, 7.885, 18.04], [1.06, 4.188, 21.883], [6.226, 8.107, 19.619], [3.022, 1.682, 16.583], [2.753, 6.537, 18.37], [1.076, 9.224, 19.72], [2.845, 1.453, 18.542], [2.809, 1.787, 23.89], [2.806, 4.228, 23.841], [9.62, 7.066, 15.625], [8.168, 4.126, 19.8], [9.802, 1.788, 23.89], [2.809, 7.038, 23.891], [7.521, 2.64, 18.594], [2.765, 2.141, 13.843], [7.763, 3.482, 16.698], [9.818, 5.427, 20.173], [6.306, 9.478, 23.838], [8.057, 1.47, 22.064], [4.557, 6.716, 22.071], [4.254, 5.095, 18.128], [9.804, 0.352, 22.363], [4.455, 4.024, 19.75], [6.306, 7.035, 23.89], [9.807, 7.038, 23.889], [4.563, 9.441, 21.878], [4.554, 4.189, 21.882], [2.806, 0.352, 22.363], [2.763, 0.086, 20.244], [9.798, 2.852, 19.951], [1.056, 1.464, 22.08], [4.614, 9.254, 19.834], [4.558, 8.186, 23.462], [6.319, 4.976, 20.144], [2.807, 9.479, 23.832], [8.057, 2.936, 23.459], [6.149, 0.926, 17.892], [2.735, 2.884, 20.021], [8.057, 4.194, 21.877], [6.312, 1.785, 23.887], [8.056, 8.186, 23.464], [9.805, 4.229, 23.834], [6.309, 0.349, 22.362], [2.766, 5.383, 20.229], [9.798, 0.093, 20.181], [9.893, 6.71, 18.402], [8.041, 9.19, 19.669], [0.643, 9.168, 14.796], [1.057, 2.938, 23.467], [4.19, 8.859, 14.552], [2.808, 5.6, 22.367], [9.802, 9.479, 23.835], [9.854, 8.06, 19.965], [3.845, 7.398, 16.987], [4.416, 2.934, 15.297], [8.129, 0.094, 18.124], [2.442, 8.77, 12.605], [1.066, 2.968, 15.563], [4.739, 6.492, 14.994], [9.476, 7.893, 13.146], [8.444, 5.067, 17.998], [1.065, 2.605, 18.197], [7.987, 5.89, 13.862], [1.051, 5.327, 18.136], [6.296, 6.573, 17.711], [6.717, 4.901, 15.75], [9.385, 2.259, 16.608], [2.61, 9.48, 16.315], [8.548, 9.326, 16.006], [6.133, 10.132, 16.137]]}, "structure_after_r2SCAN": {"cell_angstrom": [10.5, 10.5, 29.0], "elements": "O O O O O O O O O O Si O O Si O Si O Si Si Si O O Si O Si Si O O O O O O O O O Si Si Si Si O O O O Si Si Si Si O O O O O O Si O Si Si Si O Si Si O O O Si O O O O O O O O O Hf O O Hf O O O O Hf Hf O Hf Hf O O O O O O O Hf Hf Hf O O O Hf O O O O Hf O O O O O Hf Hf O O O O Hf O O O Hf Hf O O Hf Hf O O O Hf O Hf O O Hf Hf O Hf O Hf O O O Ca O Sr Sr Ca O O O Sr O Sr O O Sr Sr O", "tags": "1111110101100110011011001100011111101000000011001010110101000101010000002122121222221111211211111221122111122212122222112121221122222111112122111111111111111111", "positions_angstrom": [[6.311, 2.126, 16.003], [4.277, 10.396, 17.876], [9.386, 9.687, 10.928], [1.153, 0.479, 10.233], [1.478, 4.502, 12.488], [0.687, 7.778, 11.276], [4.453, 9.65, 6.871], [9.747, 4.972, 11.209], [8.537, 1.467, 6.422], [8.558, 7.152, 10.724], [4.63, 6.078, 11.818], [7.376, 3.233, 5.11], [0.946, 4.693, 7.111], [3.496, 1.745, 12.404], [5.981, 0.07, 10.696], [6.876, 3.673, 9.033], [5.668, 2.308, 6.634], [5.442, 0.357, 12.184], [1.404, 2.1, 10.398], [7.638, 4.477, 6.15], [7.476, 4.775, 10.05], [6.973, 2.127, 9.517], [7.037, 1.801, 5.895], [3.736, 7.984, 8.93], [2.176, 5.519, 13.497], [10.294, 10.232, 9.682], [4.227, 7.091, 6.523], [0.634, 2.072, 6.703], [2.06, 8.692, 7.005], [9.667, 3.901, 13.63], [3.291, 6.452, 12.71], [4.074, 5.562, 10.348], [3.799, 0.112, 12.114], [0.212, 2.579, 11.39], [1.149, 6.65, 13.989], [10.15, 5.696, 7.135], [9.677, 8.127, 11.479], [1.544, 3.213, 7.441], [5.978, 0.838, 9.282], [6.539, 0.26, 5.518], [0.088, 8.867, 8.837], [5.784, 6.479, 8.5], [7.687, 3.846, 7.648], [4.573, 2.698, 7.76], [5.662, 9.164, 14.639], [4.71, 6.899, 9.627], [0.469, 8.68, 7.255], [9.09, 5.178, 6.01], [5.2, 7.488, 11.095], [5.279, 3.87, 8.675], [5.165, 1.968, 12.534], [10.352, 9.984, 6.479], [2.864, 2.321, 11.049], [-0.046, 3.953, 12.246], [9.738, 0.863, 8.61], [-0.012, 7.705, 14.38], [5.798, 6.813, 6.893], [8.847, 5.68, 10.094], [4.536, 1.378, 8.716], [9.944, 0.983, 7.009], [3.575, 8.362, 7.341], [6.553, 7.806, 14.763], [6.461, 5.6, 6.064], [5.603, 5.37, 12.812], [6.073, 9.755, 6.734], [6.23, 10.057, 13.32], [9.519, 5.755, 8.628], [6.605, 8.215, 6.582], [3.15, 3.108, 7.1], [6.627, 10.364, 8.15], [1.504, 2.949, 9.028], [10.481, 7.232, 6.738], [4.488, 1.544, 21.703], [0.949, 0.147, 17.864], [0.985, 8.265, 23.093], [0.983, 9.519, 21.509], [6.247, 0.18, 19.75], [6.234, 5.68, 21.992], [4.78, 2.368, 18.444], [0.988, 6.793, 21.705], [6.234, 4.306, 23.462], [7.981, 9.521, 21.51], [9.735, 5.682, 21.992], [4.487, 3.013, 23.094], [2.85, 8.119, 19.429], [0.98, 4.092, 19.361], [9.803, 1.468, 18.196], [8.205, 7.996, 17.661], [7.984, 6.796, 21.702], [2.918, 4.825, 14.73], [1.042, 7.945, 17.665], [0.988, 4.268, 21.513], [6.166, 8.15, 19.335], [3.005, 1.717, 16.328], [2.675, 6.597, 18.043], [1.005, 9.266, 19.368], [2.795, 1.523, 18.278], [2.737, 1.866, 23.52], [2.734, 4.307, 23.471], [9.643, 7.124, 15.623], [8.127, 4.211, 19.425], [9.73, 1.867, 23.52], [2.737, 7.117, 23.52], [7.462, 2.701, 18.244], [2.733, 2.081, 13.719], [7.73, 3.444, 16.343], [9.753, 5.504, 19.784], [6.234, 9.557, 23.468], [7.985, 1.549, 21.694], [4.485, 6.796, 21.701], [4.131, 5.093, 17.717], [9.732, 0.431, 21.993], [4.392, 4.103, 19.38], [6.234, 7.114, 23.519], [9.735, 7.117, 23.518], [4.491, 9.52, 21.508], [4.482, 4.268, 21.511], [2.734, 0.431, 21.992], [2.683, 0.148, 19.9], [9.727, 2.925, 19.607], [0.984, 1.544, 21.709], [4.535, 9.26, 19.491], [4.486, 8.265, 23.092], [6.256, 5.06, 19.74], [2.735, 9.558, 23.461], [7.985, 3.015, 23.089], [6.083, 0.952, 17.632], [2.68, 2.983, 19.701], [7.985, 4.273, 21.507], [6.24, 1.864, 23.517], [7.984, 8.265, 23.094], [9.733, 4.308, 23.464], [6.237, 0.428, 21.992], [2.703, 5.472, 19.854], [9.734, 0.148, 19.843], [9.834, 6.789, 17.902], [7.982, 9.227, 19.327], [0.673, 9.142, 14.55], [0.985, 3.017, 23.097], [4.133, 8.782, 14.32], [2.736, 5.679, 21.997], [9.73, 9.558, 23.465], [9.798, 8.12, 19.539], [3.891, 7.515, 16.802], [4.429, 2.989, 15.125], [8.081, 0.147, 17.805], [2.364, 8.772, 12.496], [1.056, 2.998, 15.402], [4.65, 6.408, 14.884], [9.35, 7.886, 13.125], [8.427, 5.09, 17.584], [1.01, 2.652, 17.896], [7.822, 5.865, 13.634], [0.991, 5.371, 17.741], [6.257, 6.586, 17.464], [6.554, 4.836, 15.488], [9.35, 2.209, 16.284], [2.618, 9.581, 16.074], [8.462, 9.448, 15.697], [6.041, 10.022, 15.965]]}, "run_times": ["melt and quench of 2 cells with the learned potential PET-MAD, 64 runs (160 atoms): 2,532 to 5,174 s each on 4 vCPUs (AMD EPYC, Intel Xeon).", "r²SCAN relaxation, 127 runs (160 atoms): 103 to 1,049 s each on 16 vCPUs (AMD EPYC, Intel Xeon).", "HSE06 single point, 4 runs (160 atoms): 415 to 643 s each on 16 vCPUs (AMD EPYC)."]}